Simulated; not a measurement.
{"film": "Mo2N", "face": "β-Mo₂N(001)", "precursor": "Mo(PF3)6", "co_reactants": ["(CH3)2NNH2"], "about": "A calculated cycle of thermal atomic layer deposition (ALD), in growth on one face of the film itself, so it says nothing of nucleation on another material. Its values are calculated, and use a measurement only where they say so. The precursor and the process may never have been tried, and volatility wasn't calculated. * marks an adsorbed species, (g) a gas and (s) a solid. Formulas show which atoms are joined, and no multiple bonds.", "caveat": "In rev-vdW-DF2's tests of this slab with Cl, CO and an adatom, a finer k-mesh than the energies' moved an energy of adsorption by up to 0.03 eV (1.3%), a wider cell (where the site was the same) by 0.01 eV (0.4%), and more held layers by 0.01 eV (0.6%), where the percentages are of those energies' mean size. In rev-vdW-DF2 3.5% of the bulk crystal's phonon modes are imaginary, down to 125i cm⁻¹, so it may distort, though this slab didn't. By that functional's static energies this ending would take up more N wherever the film is stable, so a lone fragment here binds to a face that would probably be partly covered. Vibrations are taken on a rigid slab, so by the reduced mass the stretch of a bond to one of its N, other than H's, can be a quarter or more too low. The film is taken to be this form of the crystal, though it may grow in another, or be amorphous.", "series": ["Thermal ALD on β-Mo₂N(001) with (CH3)2NNH2, in which the metal's precursor changes", "Thermal ALD on β-Mo₂N(001) from Mo(PF3)6, in which the co-reactant changes", "Thermal ALD from Mo(PF3)6 and (CH3)2NNH2, in which the film or its face changes"], "conditions": "Mo(PF3)6 at 10 Pa for 2 s, then (CH3)2NNH2 at 100 Pa for 10 s, each followed by 5 s in vacuum.", "method": {"slab": "The slab was cut from the crystal at rev-vdW-DF2's lattice (a = 4.244, c = 7.987 Å), and is 10.3 Å thick, with its lowest 67% of atoms held and Mo and N outermost. In rev-vdW-DF2 it had the lowest surface energy of 12 endings with the film's own formula, of 8 low-index faces that aren't polar, each in its smallest cell.", "dft": "Plane-wave PAW DFT in our DFT code. Each adsorbed fragment and each step was calculated alone on a slab about 11 to 14 Å wide. Learned potentials proposed poses and paths, and rev-vdW-DF2 gave the structures and the adsorbates' harmonic vibrations. r²SCAN+rVV10, optB88-vdW and RPBE are single points on those. optB88-vdW is close kin to rev-vdW-DF2, so their agreement shows little. RPBE has no dispersion, and can leave a molecule unbound on those structures, which acts as a false barrier to its landing, so its kinetics means little for bulky precursors.", "network": "The steps were listed by rule: the loss of each ligand, the scissions of small fragments, chosen transfers of H and of ligands, and the ways to volatile products. A step outside that list may be faster. A metal complex or silane that any of our cycles doses is taken only in the pose in which it lands, even where a step makes it on the face. Some have a form that is lower by 0.2 to about 2 eV, so such a step can be far too slow. A larger ligand breaks down only by the one or two routes that a rough search with the learned potential PET-MAD found easiest, and takes H in one order. That choice matters: for one Ru precursor, adding other cycles' carbon fragments cut the growth 7 to 600 times, and the precursor's own deposition thousands of times. On a nitride the metal can also take one NH3, or a fragment of it, which may have fewer H as ligands leave. It keeps that while its other ligands leave in one assumed order. The metal and its N then join a nitride as at a kink, bare or with one adsorbed O, or in the further run with one halogen, and nitrides can grow in every run. No N bridges two adsorbed metal atoms, and the slab's own N can be bonded to, but leaves only by way of the solid. An amine or a hydrazine gives the metal N only by breaking on the face. For crowding, species with only N, H and the metal count as a co-reactant's, whichever reactant brought their N.", "rates": "Harmonic transition-state theory, on the adsorbates' own modes less a saddle's lowest, with those under 50 cm⁻¹ raised to that, and ideal gases with their full entropy. There's no tunnelling, and equivalent paths count once. Diffusion and a molecule's landing in its adsorbed state are assumed to have no barrier. An atom joins or leaves a solid, with no barrier, as a bare adatom. On a flat face a lone one usually lies well above the solid, so the last ligand may leave more easily at a real step or island. A metal atom can also do so with one of the face's O, as at a kink, and in a further run with one halogen. Either can give etching, which may or may not be real. Where DFT's layers of a compound film's own elements, or of Al or Zn, gather into islands, atoms also pass straight between those and the solids, which can speed etching as well as growth, though a step's values are a lone adatom's. Other atoms first have to leave theirs.", "simulation": "Our own mean-field rate equations, with 15 sites a nm² and nothing fitted to measurements, ran from the clean face for up to 100 cycles. Residues can go on building up for thousands, so even a growth that isn't marked as still changing may later fall, or stop. By-products never return, one with a metal, Si or B but no C or H leaves no faster than its vapour pressure in that functional allows (where it isn't also a reactant, and the calculated solids and 100 Pa of O2 can make it up; RPBE's is often many powers of ten above the others', and can give false etching), and the face keeps its structure. In a cycle, residues stay on top and block the face, and a solid that their chemical potentials favour is only noted. The precursor was also run by itself, on the steps that all its cycles on this face share, and once more with its metal's carbides, nitrides, oxides and phosphides free to grow and one atomic layer of the film within reach. Any carbon of its own can also become graphite, with no barrier, in a third such run, and in no other. In those three its own O, and its N except on a nitride, are crowded as its other fragments are. No other solid has a surface of its own, so the model can miss the growth of an oxide that ends a real window. The cycles ended sooner only where they repeated exactly, or were very slow to integrate. Any others are marked as still changing if their deposit varied by over 5% plus 0.005 atoms a nm² in the last 30, unless they swing. A swing's mean can depend on the time steps. The metal and each calculated compound of the film's two elements can grow, with no barrier to nucleation or to mixing, though a bare metal atom reaches a compound only through its pure solid, and one atomic layer of the earlier film can react in each cycle, or in the whole of a reactant's run by itself. Many windows rest on that depth. Bare foreign adatoms that are under 1e-20 a site name no solid, unless the face also holds islands of them, or bare carbon chains.", "crowding": "A fragment's binding weakens as in DFT's layers of it, or of one with the same two or more atoms other than H, and steeply beyond the densest, which a small cell can make too sharp for a large ligand. Any other, and NH3, is raised by the layer's spreading pressure times its van der Waals footprint, and if it's volatile by at most its binding. Any attraction in DFT's layers is left out, unless single atoms gather into islands. A gas with a calculated vapour pressure counts as volatile above 1e-4 Pa, a sharp switch that can itself start or stop the growth. Only this cycle's own layers lend their curves, so another cycle on this face may crowd the same fragment differently. A molecule that may lie on top of the layer takes almost no room, so one that evaporates slowly can pile up past a layer. A metal complex's saddle is raised as its reactants are, and any other by the mean of its two sides. There are no hydrogen bonds between unlike species, so NH3 and H2O are hindered too much. In 5678 of our rev-vdW-DF2 calculations of a fragment or a saddle in a layer of another, made after this rule was chosen, the mean rise was 0.52 eV, and 0.80 eV by this rule, whose mean error was 0.50 eV (77% of the rises' mean size). 40% of those layers were of O, CO, Cl or F, and 75% on pure metals. A full layer can jam, since a step's products need their whole size in it, which can give a false lack of growth. Growth can be very sensitive to those sizes: making one residue 7% smaller cut one cycle's a hundredfold, and giving fragments that differ only in H their own sizes, in place of one, moved some onsets by over 200 K, in several functionals alike. The model also assumes that H crowds only H, that bare metal atoms crowd only each other, that a co-reactant's own O, N, halogen, Si, B, Al or Zn species crowd only each other (but for O beside a halide or oxide precursor), and that all the rest crowd each other. In DFT's layers those groups do crowd each other. The assumption stands in for a real layer's defects and for reactions on top of it, so the groups' amounts can add up to more than a real face holds. One further run has a single group. Where a layer was calculated in two cells, and its lone fragment binds more strongly in the wider one than in the narrower, that gain is left out, as is any smaller repulsion."}, "checks_against_measurements": ["This model missed our pass mark against published processes (70% of each outcome right, and temperatures within 50 K, better than guessing their median and 75% in order). So did an earlier version, whose cases guided its changes. It ran at its own doses, on flat faces, and is fitted to no case, but wasn't built blind to any. Growth counted, self-limited or not, at any temperature that the paper tried, unless one foreign solid stayed favoured. The figures are rev-vdW-DF2's. Its new cases are too few for a pass. Of 6 processes that grew the metal, it grew it in 3, but all of those are just old cases with one more dose. In 6 that grew an oxide or a nitride, it grew no metal, but nothing else either. For 7 precursors, its temperatures of decomposition were a mean 219 K from the published ones (42% of the absolute temperature; +162 K with its sign), or 120 K (23%; +40 K) if their carbon can become graphite, against 85 K for guessing their median. Many of the published ones are only upper bounds, and one is disputed. On the old cases, which are no test of the changes, it grew the metal in 19 of the 24 that did (RPBE in 4, and rev-vdW-DF2 in 2 if every adsorbate crowds every other), and wrongly in 3 of the 11 that didn't. It was off by 78 K (16%; +58 K) in 18 lowest reported temperatures of growth, against 47 K for guessing, and by 267 K (50%; +255 K) in 8 of decomposition, or 126 K (24%; +37 K) with graphite, against 86 K. Temperatures outside 50 to 650 °C count as those ends, and without graphite 9 of the 15 precursors didn't decompose below 650 °C. Most of the processes that grew the metal burn the ligands of Ru, Rh or Ir, and none confirms the model's growth from a chloride, or of a silicide or an aluminide.", "The model also missed our pass mark on published processes for Co, Cu, Ni, Pt, W and four nitrides, with no silicide or aluminide among them. They were listed beforehand, but the model was then changed after runs on closely related cycles, and a few weren't calculated. In rev-vdW-DF2 it grew the metal in 13 of 15 that did (7 if every adsorbate crowds every other, and 4 in RPBE), though two of those were only a Cu precursor's own decomposition. The count stayed at 13 until more of nitrogen's steps were added, which made it 14, but that came after these results had been seen, so the gain is no test. It grew the metal in just 2 of 12 more that had been set aside as poorer tests. It grew a conducting nitride in 2 of 10 that did, and only from 450 °C. Of 28 that gave an oxide, another nitride or nothing, it wrongly grew the conductor in 11 (4 with that crowding), and nothing in 14. With O₂ or O₃ as the only co-reactant, all 12 processes of Co, Cu, Ni and W really gave oxides, but it gave the metal in 7. It was off by a mean 122 K (23% of the absolute temperature; +89 K with its sign) in 11 lowest reported temperatures of growth, most of all on the nitrides, against 79 K for guessing their median. In 11 temperatures of decomposition, many only bounds and none on Cu or Ni, it was off by 264 K (51%; +264 K), or 135 K (26%; +84 K) with graphite, against 66 K. Those figures count as 650 °C the 2 that didn't grow below that, and the 7 that didn't decompose (1 with graphite).", "Against the tabulated enthalpies of 26 whole reactions of 12 precursors (halides, carbonyls and RuO₄), for each molecule of precursor, the mean absolute error was 1.57 eV (47% of the mean size) in rev-vdW-DF2, 1.59 (47%) in r²SCAN+rVV10, 1.94 (57%) in optB88-vdW and 1.76 (52%) in RPBE. Every one was too far uphill in every method, so the methods' spread doesn't show this error. VASP repeated three of them in all but RPBE, and was a further 0.05 to 0.36 eV uphill (2% to 13% of the error). In rev-vdW-DF2, 93 differences between them of over 0.3 eV (5.1 on average) were 15% off, and 95% had the right sign. So rev-vdW-DF2 missed our pass mark (0.5 eV and 15%). For 3 that burn two precursors' ligands, the mean absolute error was 5.53 eV (8.9% of the mean size) in rev-vdW-DF2, 4.46 (7.1%) in r²SCAN+rVV10, 5.67 (9.1%) in optB88-vdW and 4.88 (7.8%) in RPBE. So rev-vdW-DF2 missed our pass mark (the same).", "Against 15 barriers of small molecules on Ru, Rh, Ir and NiAl, derived from measurements (three are those of functionals that match molecular beams, one of them RPBE), the mean absolute error was 0.41 eV (46% of the mean size) in rev-vdW-DF2, 0.50 (55%) in r²SCAN+rVV10, 0.35 (39%) in optB88-vdW and 0.16 (18%) in RPBE. On average rev-vdW-DF2 put the 7 from the gas 0.56 eV (77%) too low, the 5 splittings on the surface 0.29 eV (31%) too low and the 3 recombinations 0.28 eV (22%) too high. In rev-vdW-DF2, 29 differences between them of over 0.2 eV (0.87 on average) were 58% off, and 86% had the right sign. So rev-vdW-DF2 missed our pass mark (0.2 eV and 25%, with differences under 50% off and 85% right in sign). RPBE met it. Trends between faces are barely tested. No measured case had a halogen, a precursor or a large ligand, or was on Mo or a silicide.", "Against 9 binding energies of H, O and small molecules on Ru, Rh and Ir, derived from measurements, the mean absolute error was 0.33 eV (29% of the mean size) in rev-vdW-DF2, 0.49 (43%) in r²SCAN+rVV10, 0.33 (29%) in optB88-vdW and 0.29 (25%) in RPBE. In rev-vdW-DF2, all of them were too strong. RPBE's error is mostly that of NH₃ and two alkanes, which it binds too weakly or not at all. In rev-vdW-DF2, 7 differences between them of over 0.2 eV (0.61 on average) were 25% off, and 100% had the right sign. So rev-vdW-DF2 missed our pass mark (0.2 eV and 25%, with differences under 50% off and 85% right in sign). Trends between faces are barely tested. No measured case had a halogen, a precursor or a large ligand, or was on Mo or a compound."], "this_network": {"fragments": 99, "steps": {"with a saddle": 148, "with no saddle on their lowest proposed path": 7, "with an estimated top": 22, "dropped, since a fragment of theirs falls apart by itself": 3}, "layers": 15}, "how_steps_are_given": "Each functional's list is the reaction energy and the barrier (electronic, in eV), and log10 of the rate constant per second at 200, 300 and 400 °C. All are for the bare face, and count from reactants that lie apart, so crowding changes them. A rate is the constant times each reactant's coverage, and a landing's is for one site at its dose's pressure. The bonds and the prefactor are rev-vdW-DF2's, and the prefactor goes with the electronic barrier at 300 °C. The lists of fastest steps rank only scissions, chosen transfers and desorption, and not additions or most other reverse steps, which may be faster.", "cycle": {"simulation": "rev-vdW-DF2's at 400 °C", "outcome": "no growth of Mo2N, with solid C favoured", "route": "A closed route for one unit of film, which doesn't run at any useful rate. It's pieced together from the commonest steps in any of that simulation's cycles, with a preference for taking up a co-reactant and for ordinary by-products.", "net": {"reaction": "2 Mo(PF3)6(g) + 3/2 (CH3)2NNH2(g) → Mo2N(s) + 3/2 HN(CH3)2(g) + 12 PF3(g) + 1/2 NH3(g)", "electronic energy, and free energy at 200, 300 and 400 °C with each gas at 1 bar, in eV": {"rev-vdW-DF2": [3.56, -5.82, -7.58, -9.31], "r²SCAN+rVV10": [6.16, -3.22, -4.98, -6.71], "optB88-vdW": [3.71, -5.67, -7.44, -9.17], "RPBE": [1.48, -7.91, -9.67, -11.4]}, "agreement": "The functionals agree on the sign at 300 °C, where they differ by up to 4.69 eV, or 63% of its mean size."}, "doses": [{"dose": "Mo(PF3)6", "sum": "2 Mo(PF3)6(g) + N* → Mo2N(s) + 12 PF* + 24 F*", "steps": [{"step": "Mo(PF3)6(g) → Mo(PF3)6*", "times": "2", "rev-vdW-DF2": [0.0, 3.5, 3.5, 3.2], "r²SCAN+rVV10": [-0.91, 0.0, 3.5, 3.5, 3.4], "optB88-vdW": [-0.82, 0.0, 3.5, 3.5, 3.4], "RPBE": [0.47, 0.47, -6.6, -5.5, -4.7]}, {"step": "Mo(PF3)6* → Mo(PF3)5* + PF3*", "times": "2", "note": "Its top isn't a converged saddle, but is held where a learned potential's was. In DFT further bonds parted beyond its top.", "rev-vdW-DF2": [-2.42, 0.82, 3.6, 5.1, 6.1], "r²SCAN+rVV10": [-2.92, 0.64, 5.5, 6.6, 7.4], "optB88-vdW": [-2.41, 0.66, 5.3, 6.4, 7.2], "RPBE": [-0.69, 1.93, -8.2, -4.7, -2.3], "log10_prefactor": 12.3}, {"step": "Mo(PF3)5* → Mo(PF3)4* + PF3*", "times": "2", "note": "Its top isn't a converged saddle, but is held where a learned potential's was.", "rev-vdW-DF2": [-1.33, 6.1, 7.2, 8.0], "r²SCAN+rVV10": [-1.3, 0.52, 6.7, 7.7, 8.3], "optB88-vdW": [-1.18, 0.6, 5.9, 7.0, 7.8], "RPBE": [-1.31, 0.88, 2.9, 4.6, 5.7], "log10_prefactor": 12.3}, {"step": "Mo(PF3)4* → Mo(PF3)3* + PF3*", "times": "2", "rev-vdW-DF2": [-0.03, 0.08, 12.6, 12.7, 12.8], "r²SCAN+rVV10": [0.03, 0.11, 12.3, 12.4, 12.5], "optB88-vdW": [-0.02, 0.08, 12.5, 12.6, 12.7], "RPBE": [-0.22, 0.28, 10.5, 10.9, 11.3], "bonds_at_the_saddle": "Mo–P 2.81 Å", "log10_prefactor": 13.4}, {"step": "Mo(PF3)3* → Mo(PF3)2* + PF3*", "times": "2", "note": "In DFT further bonds parted beyond its top.", "rev-vdW-DF2": [-0.15, 0.32, 9.2, 9.8, 10.2], "r²SCAN+rVV10": [-0.21, 0.33, 9.2, 9.7, 10.1], "optB88-vdW": [-0.12, 0.36, 8.8, 9.4, 9.9], "RPBE": [0.61, 0.71, 5.1, 6.4, 7.3], "bonds_at_the_saddle": "Mo–P 3.85 Å", "log10_prefactor": 12.6}, {"step": "Mo(PF3)2* → Mo(PF3)* + PF3*", "times": "2", "note": "Its lowest proposed path had no saddle. Any further barrier is the height of a pose on that path over the lowest one.", "rev-vdW-DF2": [0.4, 0.78, 4.8, 6.2, 7.3], "r²SCAN+rVV10": [0.55, 0.93, 3.2, 4.9, 6.1], "optB88-vdW": [0.45, 0.78, 4.8, 6.3, 7.3], "RPBE": [0.19, 0.59, 6.8, 7.9, 8.7], "log10_prefactor": 13.1}, {"step": "Mo(PF3)* → Mo* + PF3*", "times": "2", "note": "In DFT further bonds parted beyond its top.", "rev-vdW-DF2": [0.26, 0.26, 10.3, 10.6, 10.8], "r²SCAN+rVV10": [0.39, 0.39, 9.0, 9.8, 10.4], "optB88-vdW": [0.27, 0.27, 10.1, 10.4, 10.6], "RPBE": [0.28, 0.36, 8.3, 8.9, 9.4], "bonds_at_the_saddle": "Mo–P 3.66 Å", "log10_prefactor": 12.9}, {"step": "PF3* → PF2* + F*", "times": "12", "note": "Its lowest proposed path had no saddle. Any further barrier is the height of a pose on that path over the lowest one. In DFT further bonds parted beyond its top.", "rev-vdW-DF2": [-1.03, 0.0, 13.0, 13.1, 13.1], "r²SCAN+rVV10": [-1.08, 0.0, 13.0, 13.1, 13.1], "optB88-vdW": [-1.06, 0.0, 13.0, 13.1, 13.1], "RPBE": [-0.96, 0.0, 13.0, 13.1, 13.1], "log10_prefactor": 13.1}, {"step": "PF2* → PF* + F*", "times": "12", "note": "Its lowest proposed path had no saddle. Any further barrier is the height of a pose on that path over the lowest one.", "rev-vdW-DF2": [-1.73, 0.0, 13.0, 13.1, 13.1], "r²SCAN+rVV10": [-1.79, 0.0, 13.0, 13.1, 13.1], "optB88-vdW": [-1.71, 0.0, 13.0, 13.1, 13.1], "RPBE": [-1.77, 0.0, 13.0, 13.1, 13.1], "log10_prefactor": 13.1}, {"step": "Mo* → Mo(s)", "times": "2", "reaction_energy_eV": {"rev-vdW-DF2": -2.04, "r²SCAN+rVV10": -2.27, "optB88-vdW": -1.96, "RPBE": -2.14}}, {"step": "2 Mo(s) + N* → Mo2N(s)", "reaction_energy_eV": {"rev-vdW-DF2": 0.17, "r²SCAN+rVV10": 0.2, "optB88-vdW": 0.15, "RPBE": 0.36}}]}, {"dose": "(CH3)2NNH2", "sum": "3/2 (CH3)2NNH2(g) + 12 PF* + 24 F* → 3/2 HN(CH3)2(g) + 12 PF3(g) + 1/2 NH3(g) + N*", "steps": [{"step": "(CH3)2NNH2(g) → (CH3)2NNH2*", "times": "3/2", "rev-vdW-DF2": [-1.85, 0.0, 5.0, 5.0, 4.9], "r²SCAN+rVV10": [-2.02, 0.0, 5.0, 5.0, 4.9], "optB88-vdW": [-1.9, 0.0, 5.0, 5.0, 4.9], "RPBE": [-0.53, 0.0, 4.7, 4.0, 3.5]}, {"step": "(CH3)2NNH2* → N(CH3)2* + NH2*", "times": "3/2", "rev-vdW-DF2": [-1.8, 0.19, 11.6, 11.9, 12.1], "r²SCAN+rVV10": [-1.93, 0.26, 10.9, 11.3, 11.6], "optB88-vdW": [-1.86, 0.17, 11.9, 12.1, 12.3], "RPBE": [-1.76, 0.2, 11.5, 11.8, 12.0], "bonds_at_the_saddle": "N–N 1.78 Å", "log10_prefactor": 13.6}, {"step": "PF* + F* → PF2*", "times": "12", "note": "Its lowest proposed path had no saddle. Any further barrier is the height of a pose on that path over the lowest one.", "rev-vdW-DF2": [1.73, 1.73, -5.7, -2.4, -0.1], "r²SCAN+rVV10": [1.79, 1.79, -6.3, -2.9, -0.5], "optB88-vdW": [1.71, 1.71, -5.4, -2.2, 0.1], "RPBE": [1.77, 1.77, -6.1, -2.7, -0.3], "log10_prefactor": 12.8}, {"step": "PF2* + F* → PF3*", "times": "12", "note": "Its lowest proposed path had no saddle. Any further barrier is the height of a pose on that path over the lowest one. In DFT further bonds parted beyond its top.", "rev-vdW-DF2": [1.03, 1.03, 1.6, 3.7, 5.1], "r²SCAN+rVV10": [1.08, 1.08, 1.2, 3.3, 4.8], "optB88-vdW": [1.06, 1.06, 1.4, 3.5, 4.9], "RPBE": [0.96, 0.96, 2.4, 4.3, 5.7], "log10_prefactor": 12.8}, {"step": "PF3* → PF3(g)", "times": "12", "rev-vdW-DF2": [1.49, 1.49, 1.4, 4.0, 5.8], "r²SCAN+rVV10": [1.83, 1.83, -2.2, 1.0, 3.2], "optB88-vdW": [1.49, 1.49, 1.4, 4.0, 5.8], "RPBE": [0.78, 0.78, 9.0, 10.3, 11.1], "log10_prefactor": 17.1}, {"step": "NH2* → NH* + H*", "times": "1/2", "rev-vdW-DF2": [-0.28, 1.1, 2.9, 4.7, 6.0], "r²SCAN+rVV10": [-0.14, 1.23, 1.5, 3.5, 5.0], "optB88-vdW": [-0.21, 1.15, 2.4, 4.3, 5.6], "RPBE": [-0.09, 1.25, 1.4, 3.4, 4.9], "bonds_at_the_saddle": "N–H 1.34 Å", "log10_prefactor": 14.4}, {"step": "2 NH2* → NH3* + NH*", "times": "1/2", "rev-vdW-DF2": [-0.03, 0.71, 6.8, 7.9, 8.6], "r²SCAN+rVV10": [0.11, 0.73, 6.6, 7.7, 8.5], "optB88-vdW": [-0.01, 0.72, 6.6, 7.8, 8.5], "RPBE": [-0.04, 0.65, 7.3, 8.3, 9.0], "bonds_at_the_saddle": "N–H 1.39 Å, N–H 1.22 Å", "log10_prefactor": 14.1}, {"step": "NH3* → NH3(g)", "times": "1/2", "rev-vdW-DF2": [1.28, 1.28, 2.6, 4.8, 6.3], "r²SCAN+rVV10": [1.35, 1.35, 1.9, 4.2, 5.7], "optB88-vdW": [1.3, 1.3, 2.5, 4.7, 6.2], "RPBE": [0.73, 0.73, 8.5, 9.7, 10.4], "log10_prefactor": 16.1}, {"step": "NH* → H* + N*", "rev-vdW-DF2": [-0.07, 1.09, 2.9, 4.7, 6.0], "r²SCAN+rVV10": [-0.04, 1.09, 2.9, 4.7, 5.9], "optB88-vdW": [-0.01, 1.12, 2.5, 4.4, 5.7], "RPBE": [0.01, 1.11, 2.6, 4.5, 5.8], "bonds_at_the_saddle": "N–H 1.45 Å", "log10_prefactor": 14.3}, {"step": "N(CH3)2* + H* → HN(CH3)2*", "times": "3/2", "rev-vdW-DF2": [0.06, 1.08, 2.1, 4.1, 5.5], "r²SCAN+rVV10": [0.07, 1.15, 1.3, 3.4, 4.9], "optB88-vdW": [0.0, 1.08, 2.1, 4.1, 5.5], "RPBE": [-0.18, 1.02, 2.7, 4.6, 5.9], "bonds_at_the_saddle": "N–H 1.54 Å", "log10_prefactor": 13.6}, {"step": "HN(CH3)2* → HN(CH3)2(g)", "times": "3/2", "rev-vdW-DF2": [1.51, 1.51, 2.1, 4.6, 6.4], "r²SCAN+rVV10": [1.63, 1.63, 0.8, 3.6, 5.5], "optB88-vdW": [1.57, 1.57, 1.5, 4.1, 6.0], "RPBE": [0.55, 0.55, 12.2, 13.0, 13.1], "log10_prefactor": 17.9}]}]}, "competing_reactions": {"fastest_steps_of_each_reactant_and_ligand": {"Mo(PF3)6*": [{"step": "Mo(PF3)6* → Mo(PF3)6(g)", "rev-vdW-DF2": [12.0, 12.8, 13.1], "r²SCAN+rVV10": [0.91, 0.91, 8.5, 10.0, 11.0], "optB88-vdW": [0.82, 0.82, 9.4, 10.7, 11.6], "RPBE": [-0.47, 0.0, 13.0, 13.1, 13.1], "log10_prefactor": 17.9}, {"step": "Mo(PF3)6* → Mo(PF3)5* + PF3*", "values": "as above"}], "(CH3)2NNH2*": [{"step": "(CH3)2NNH2* → N(CH3)2* + NH2*", "values": "as above"}, {"step": "(CH3)2NNH2* → CH3N(CH2)NH2* + H*", "rev-vdW-DF2": [-0.49, 0.63, 7.2, 8.1, 8.7], "r²SCAN+rVV10": [-0.49, 0.68, 6.7, 7.7, 8.4], "optB88-vdW": [-0.43, 0.72, 6.3, 7.3, 8.1], "RPBE": [-0.3, 0.8, 5.4, 6.6, 7.5], "bonds_at_the_saddle": "C–H 1.46 Å", "log10_prefactor": 13.7}, {"step": "(CH3)2NNH2* → (CH3)2NNH2(g)", "rev-vdW-DF2": [1.85, 1.85, -0.8, 2.4, 4.7], "r²SCAN+rVV10": [2.02, 2.02, -2.6, 0.9, 3.4], "optB88-vdW": [1.9, 1.9, -1.2, 2.1, 4.4], "RPBE": [0.53, 0.53, 13.0, 13.1, 13.1], "log10_prefactor": 18.7}], "PF3*": [{"step": "PF3* → PF2* + F*", "values": "as above"}, {"step": "PF3* → PF3(g)", "values": "as above"}]}, "the_precursor_alone": {"about": "One dose and purge of the precursor on the clean face at 400 °C, in rev-vdW-DF2's simulation.", "gases_given_off_less_taken_up_per_nm2": {}, "left_on_each_nm2": {"N*": 5.0, "F*": 0.065}}, "by_thermodynamics": {"about": "Each reactant's most favourable overall reaction by itself or with the film, whatever its rate, among the calculated solids and this network's gases, by rev-vdW-DF2's free energy at 300 °C.", "Mo(PF3)6": {"reaction": "Mo(PF3)6(g) → 5/18 Mo3P(s) + 1/6 MoF5(s) + 103/18 PF3(g)", "electronic energy, and free energy at 200, 300 and 400 °C with each gas at 1 bar, in eV": {"rev-vdW-DF2": [2.72, -1.5, -2.29, -3.07], "r²SCAN+rVV10": [3.95, -0.27, -1.06, -1.84], "optB88-vdW": [2.8, -1.42, -2.21, -2.99], "RPBE": [1.64, -2.57, -3.37, -4.15]}, "agreement": "The functionals agree on the sign at 300 °C, where they differ by up to 2.31 eV, or 103% of its mean size."}, "(CH3)2NNH2": {"reaction": "6 Mo2N(s) + (CH3)2NNH2(g) → 2 Mo2C(s) + 8 MoN(s) + 4 H2(g)", "electronic energy, and free energy at 200, 300 and 400 °C with each gas at 1 bar, in eV": {"rev-vdW-DF2": [-3.08, -5.1, -5.33, -5.57], "r²SCAN+rVV10": [-3.04, -5.06, -5.3, -5.54], "optB88-vdW": [-3.21, -5.23, -5.47, -5.71], "RPBE": [-1.44, -3.46, -3.69, -3.93]}, "agreement": "The functionals agree on the sign at 300 °C, where they differ by up to 1.78 eV, or 36% of its mean size."}}, "decomposition_in_the_gas": {"method": "Single points in Gaussian bases in our DFT code, on PBE0-D3(BJ) structures, for the single steps that a search with the learned potential OrbMol-v2 found likeliest. Saddles have transition-state theory's rates, and bonds that break without one a ceiling, from rejoining at every collision. The rates are for 10 Pa of the vapour in 100 Pa of N2, and are forward ones alone, so less is lost where the products rejoin. Surfaces, chains and routes of several steps aren't counted, and can be far faster. Against 5 measured rates of silanes' and aluminium alkyls' eliminations at high pressure, the rates were off by a mean factor of 18.1 in ωB97M-V, 19.8 in PBE0-D3(BJ) and 86.0 in r²SCAN-D4. As free-energy barriers, in ωB97M-V, 8 differences between them of over 0.2 eV (0.68 on average) were 29% off, and 100% had the right sign. So ωB97M-V missed our pass mark (tenfold, with differences under 50% off and 85% right in sign). No transition metal's rate was checked, nor the slowing at low pressure. These rates aren't in the simulation.", "Mo(PF3)6": {"fastest_at_400_°C": "Mo(PF3)6 → Mo(PF3)5 + PF3", "log10 of a ceiling on the calculated channels' forward rate per second at 200, 300 and 400 °C": {"ωB97M-V": [0.9, 4.5, 6.5], "PBE0-D3(BJ)": [0.1, 3.7, 6.2], "r²SCAN-D4": [0.7, 4.3, 6.5], "ωB97M(2)": [-0.1, 3.6, 6.1]}}, "(CH3)2NNH2": {"fastest_at_400_°C": "(CH3)2NNH2 → N(CH3)2 + NH2", "log10 of a ceiling on the calculated channels' forward rate per second at 200, 300 and 400 °C": {"ωB97M-V": [-9.6, -4.9, -1.7], "PBE0-D3(BJ)": [-8.5, -4.0, -1.1], "r²SCAN-D4": [-6.3, -2.5, 0.1], "ωB97M(2)": [-10.2, -5.3, -2.0], "CCSD(T)": [-9.4, -4.7, -1.6]}}}}, "simulated_growth": {"about": "Simulated every 25 °C. Growth is the metal's atoms a nm² in the last cycle, and counts from 0.15. It's unlimited, as in chemical vapour deposition, if it's over 30 or if a dose of the precursor by itself still deposits over a quarter as much after 200 to 1,900 s of it, on the shared steps, which lack any traps or routes that this cycle's add. That deposit may then still be changing, by tenfold or more. What one reactant deposits otherwise is named at about that share, and etching is a net loss of the metal. Such rates assume an endless supply of gas. Self-limited growth needn't be saturated, since the cycle may clear the residues that stop a reactant by itself. A window is where growth is self-limited, the metal's share of the deposit is within 9 at.% of the film's, the precursor doesn't go on depositing with its residues, and no foreign solid is named. One is named only if it's favoured at the end of every dose (in unlimited growth, of the precursor's), among the elements and the incomplete set of compounds, nearly all binary, that were calculated. The face also has to hold over one atom a nm² of each of its foreign elements, even if only in whole ligands, so a solid may be favoured within a window too. Of several, the one that gains most for each of its atoms is named, though another may be more stable. All four functionals put every checked deposition from a halide, a carbonyl or RuO4 too far uphill, by about half of its enthalpy's mean size, so a lack of growth, or etching, may be false even where they agree.", "doubt": "On a nitride the model has only some of the states through which a real cycle may run, and the metal has to lose its halogens and organic ligands before it joins the film. That can decide the outcome, so a lack of growth may be false. Near or below the simulated amounts of C*, DFT's layers rebuild the face or react, so their saturation is unsure, and a real face may go on reacting.", "rev-vdW-DF2": {"outcomes": {"50 to 650 °C": "no growth of Mo2N, with solid C favoured"}, "°C": [100, 150, 200, 250, 300, 350, 400], "Mo in a cycle": [0, 0, 0, 0, 0, 0, 0], "N in a cycle": [0, 0, 0, 0, 0.016, 0, 0], "Mo from the precursor alone": [0, 0, 0, 0, 0, 0, 0], "at_400_°C_where_the_cycles_give_no_growth": {"left_on_each_nm2": {"C*": 7.8, "N*": 6.2, "C2*": 0.36}}}, "r²SCAN+rVV10": {"outcomes": {"50 °C": "no growth of Mo2N, with solid MoC favoured", "75 to 650 °C": "no growth of Mo2N, with solid C favoured"}, "°C": [100, 150, 200, 250, 300, 350, 400], "Mo in a cycle": [0, 0, 0, 0, 0, 0, 0], "N in a cycle": [0, 0, 0, 0, 0.0088, 0, 0], "Mo from the precursor alone": [0, 0, 0, 0, 0, 0, 0], "still_changing_in_the_last_cycle": "350 °C", "at_400_°C_where_the_cycles_give_no_growth": {"left_on_each_nm2": {"C*": 7.5, "N*": 7.2, "C2*": 0.4, "PF*": 0.4}}}, "optB88-vdW": {"outcomes": {"50 to 650 °C": "no growth of Mo2N, with solid C favoured"}, "°C": [100, 150, 200, 250, 300, 350, 400], "Mo in a cycle": [0, 0, 0, 0, 0, 0, 0], "N in a cycle": [0, 0, 0.019, 0, 0, 0, 0], "Mo from the precursor alone": [0, 0, 0, 0, 0, 0, 0], "still_changing_in_the_last_cycle": "200, 250 and 600 to 650 °C", "at_400_°C_where_the_cycles_give_no_growth": {"left_on_each_nm2": {"N*": 11, "C*": 3.9, "C2*": 2.2, "PF*": 0.31}}}, "RPBE": {"outcomes": {"50 to 175 °C": "no growth of Mo2N, with solid Mo2C favoured", "200 to 425 °C": "no growth of Mo2N, with solid C favoured", "450 to 650 °C": "no growth of Mo2N, with solid Mo2C favoured"}, "°C": [100, 150, 200, 250, 300, 350, 400], "Mo in a cycle": [0, 0, 0, 0, 0, 0, 0], "N in a cycle": [0, 0, 0, 0, 0.016, 0.021, 0.026], "Mo from the precursor alone": [0, 0, 0, 0, 0, 0, 0], "still_changing_in_the_last_cycle": "375 to 400, 450 and 500 to 525 °C", "at_400_°C_where_the_cycles_give_no_growth": {"left_on_each_nm2": {"N*": 6.7, "C*": 4.2}, "most_limiting_step": "CH3NC* → CN* + CH3*, in the dose and purge of (CH3)2NNH2. Its barrier on the bare face is 1.48 eV. Made ten times faster both ways, it raises the growth a few cycles later from 3.6e-06 to 0.00027, the most of 35 tried that pile up no residue. Over the last 20 of 200 more cycles the mean growth is 0.00011 with that haste, and 2.2e-07 without."}}, "rev-vdW-DF2, if every adsorbate crowds every other": {"50 to 100 °C": "no growth of Mo2N, with solid MoC favoured", "125 to 275 °C": "no growth of Mo2N, with solid C favoured", "300 to 350 °C": "no growth of Mo2N", "375 °C": "no growth of Mo2N, with solid C favoured", "400 to 650 °C": "no growth of Mo2N"}}, "one_simulated_cycle": {"about": "Cycle 100 of rev-vdW-DF2's simulation at 400 °C, on each nm². Only the largest amounts are given.", "doses": [{"dose": "Mo(PF3)6", "gases_given_off_less_taken_up": {}, "left_after_its_purge": {"C*": 7.8, "N*": 6.2, "C2*": 0.36}, "change_in_solids": {}}, {"dose": "(CH3)2NNH2", "gases_given_off_less_taken_up": {"H2(g)": 0.038, "(CH3)2NNH2(g)": -0.02, "CH3NCH2(g)": 0.012, "HCN(g)": 0.0073, "N2(g)": 0.0072}, "left_after_its_purge": {"C*": 7.8, "N*": 6.2, "C2*": 0.36}, "change_in_solids": {}}]}, "simulated_window_up_to_400_°C": {"rev-vdW-DF2": "none", "r²SCAN+rVV10": "none", "optB88-vdW": "none", "RPBE": "none", "agreement": "No functional has one.", "rev-vdW-DF2, if every adsorbate crowds every other": "none"}}